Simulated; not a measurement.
{"formula": "CaRh2GaSn", "space_group": "P4/nmm", "property": "electric field gradients and quadrupole couplings", "method": {"name": "r²SCAN", "program": "dft", "known_error": "In our tests on 74 crystals, 83 quadrupole couplings of various elements lay typically 10% from the measured ones, and within 25% four times in five, though small ones can be far off."}, "notes": ["The gradients are for atoms at rest. Vzz is the tensor's principal value of largest size. A coupling is the size of eQVzz/h, for the isotope's tabulated quadrupole moment Q (Stone, IAEA, INDC(NDS)-0833, 2021). A site's number counts its element's sites in the structure's order.", "Spin–orbit coupling is left out, which can move the gradients at and beside Sn. In our tests it moved some heavy elements' by next to nothing, and Bi's in Bi₂Se₃ by over half."], "caution": "Some of these results are doubtful; see the notes after them.", "values": {"sites": {"Ca": {"Vzz_1e21_V_per_m2": -0.49, "asymmetry": 0.0, "isotope": "43Ca", "quadrupole_coupling_size_MHz": 0.484, "highest_NQR_line_MHz": 0.104}, "Rh1": {"Vzz_1e21_V_per_m2": 2.32, "asymmetry": 0.0}, "Rh2": {"Vzz_1e21_V_per_m2": -2.75, "asymmetry": 0.0}, "Ga": {"Vzz_1e21_V_per_m2": 4.53, "asymmetry": 0.0, "Vzz_axis": "along c", "isotope": "69Ga", "quadrupole_coupling_size_MHz": 18.7, "highest_NQR_line_MHz": 9.37}, "Sn": {"Vzz_1e21_V_per_m2": -6.44, "asymmetry": 0.0}}}, "structure": {"origin_choice": 2, "cell": {"a": 4.41, "c": 10.143}, "sites": [["Ca", "2c", 0.25, 0.25, 0.2522], ["Rh", "2a", 0.75, 0.25, 0], ["Rh", "2c", 0.25, 0.25, 0.6066], ["Ga", "2b", 0.75, 0.25, 0.5], ["Sn", "2c", 0.25, 0.25, 0.8618]], "relaxed_in": "r²SCAN", "starting_structure": "a calculated one from the Open Quantum Materials Database"}, "ground_state": {"method": "r²SCAN", "program": "dft", "energy_above_hull_meV_per_atom": 29, "magnetic_order": "none"}, "notes_on_the_results": {"notes": ["By Löwdin's projections, Ga's p orbital along the axis of Vzz holds 0.71 electrons, and the two across it 0.70 each on average. These counts move charge from anions to cations, so they compare only between sites with like neighbours, and to about 0.03 electron. In our tests an imbalance of under 0.2 electron followed the gradient poorly.", "At Ca, Rh1, Rh2 and Sn, a coarser mesh of k-points may change the gradient by up to a quarter, or by 0.04 × 10²¹ V/m² where it is small."]}, "run_times": {"this_property": ["r²SCAN single point with electric field gradients, 2 runs (10 atoms): 11 s (968 k-points) and 14 s (2,028 k-points) on 16 vCPUs (AMD EPYC).", "r²SCAN single point (10 atoms, 432 k-points): 31 s on 4 vCPUs (AMD EPYC).", "Together these used 8.7 vCPU-minutes."]}}